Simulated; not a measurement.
{"material": "amorphous SiO₂/largely crystalline HfO₂ with an oxide layer of 75% Sn and 25% Ga", "family": "dipole layers between amorphous silica and largely crystalline hafnia", "design": {"dopant": "Sn", "codopant": "Ga", "share": 25}, "added_cations_1e14_per_cm2": {"Ga": 1.81, "Sn": 5.44}, "method": "Learned potentials made this structure. NEP89 quenched the two films, and PET-MAD relaxed them, and then, with every mass set to 25 u, melted the middle of the stack at 5000 K, held it at 3200 K for 4.5 ps, cooled it to 1400 K in 9 ps and then to 100 K, and relaxed it. r²SCAN at 500 eV (PAW, Γ point, dipole correction) then relaxed it for up to 12 steps, towards 0.12 eV/Å. Atoms tagged 0 stayed where the potentials put them, and those tagged 2 moved as one body. The undoped stacks' and crystalline oxides' values were calculated beforehand in the DFT code, with the same PAW files. A threshold shift is the vacuum step of a blank, which is the same stack with a layer of HfO₂, less this stack's.", "check_against_measurements": "This method missed its check: for six elements, differences between mean shifts were 0.32 V off, where 0.25 was allowed and predicting no change gives 0.44. That supports a large change's direction, and not its size. The other quantities are unchecked. No measured shift was compared for Ga. No measured shift was compared for Sn.", "limits": "There is no silicon channel, gate metal or fixed charge, and the layer was put at the interface by hand. The potentials have no explicit long-range electrostatics. PET-MAD's energies favour large dipoles more than r²SCAN's do, so it probably exaggerates differences between layers. The slab's free faces can set its gap. The melt's height is fixed by an assumed volume for each oxide, which the added thickness mostly repeats.", "note": "This is one small glass. Its step scatters from glass to glass by 0.6 to 1.2 V, depending on the layer, so only the mean of many is a prediction. A state's shares are as the DFT code divides it among the atoms, and another division would give other shares.", "zero_of_the_shifts": "The blank only adds HfO₂ to HfO₂, which should shift nothing, yet its vacuum step lies 0.26 ± 0.05 V from that of the stack with no layer, for an unknown cause. So the zero of these shifts is unsure by about that much, and those from the blank were mostly more negative than the measured ones.", "threshold_shift_of_all_cells_V": {"mean": 0.114, "standard_error": 0.069, "cells": 120, "mean_from_the_stack_with_no_layer": 0.375}, "r2SCAN": {"vacuum_step_hafnia_less_silica_eV": -1.32, "slab_gap_eV": 3.142, "highest_filled_state_shares": {"Si": 0.0, "O": 0.96, "Hf": 0.03, "Sn": 0.01, "Ga": 0.0}, "lowest_empty_state_shares": {"Si": 0.04, "O": 0.59, "Hf": 0.05, "Sn": 0.31, "Ga": 0.01}, "threshold_shift_V": 0.079, "largest_force_left_eV_per_angstrom": 0.059, "dopants": {"Ga": {"effective_coordination_number": 4.87, "oxygen_bond_angstrom": 1.923, "share_of_its_oxygens_on_Si": 0.2, "share_of_its_oxygens_on_Hf": 0.7}, "Sn": {"effective_coordination_number": 5.16, "oxygen_bond_angstrom": 2.043, "share_of_its_oxygens_on_Si": 0.38, "share_of_its_oxygens_on_Hf": 0.58}}, "Si_O_Si_bridges": 41, "oxygens_on_one_Si": 14, "O_O_bonds": 0}, "structure_from_the_learned_potentials": {"cell_angstrom": [10.5, 10.5, 29.0], "elements": "Si Si O O O O Si Si O Si Si Si O O Si O O O O O Si Si Si O Si Si O O Si Si O Si O O O O O Si Si O O O O O O O O O O O Si O Si O O O Si O O O Si O O O O O O O O Si Si O O O O O Hf Hf Hf O O O Hf O O O O O Hf O Hf O Hf O O O O Hf O O Hf O Hf Hf Hf O O Hf Hf O Hf O O O O O Hf O O O O O Hf Hf Hf O Hf O Hf O O O O O O Hf O O O O O Hf O Hf O O Sn O O Sn O O O O Ga Sn O O O Ga O O O O Sn Sn Sn", "tags": "11101110100010000010101010011111000100001110011001001010010111100110010111211111121212222121212112221222111211222212111221212112221111222222112111111111111111111111111", "positions_angstrom": [[0.185, 0.319, 10.982], [8.175, 1.029, 9.16], [1.781, 5.669, 9.447], [2.651, 1.291, 7.175], [10.261, 9.583, 11.95], [8.84, 6.271, 16.722], [3.201, 9.25, 13.032], [8.625, 1.405, 6.065], [9.877, 0.533, 14.443], [2.862, 2.906, 7.105], [1.826, 6.92, 8.458], [10.411, 3.842, 6.016], [2.376, 7.976, 13.603], [6.499, 3.457, 7.339], [7.624, 4.631, 7.383], [4.256, 3.054, 6.184], [7.015, 5.874, 6.559], [8.949, 10.359, 5.643], [6.281, 9.661, 11.799], [7.37, 8.236, 5.517], [5.887, 10.409, 13.238], [3.783, 0.12, 7.212], [2.666, 4.411, 9.896], [3.461, 9.398, 6.181], [6.72, 8.076, 11.627], [7.291, 8.768, 8.723], [8.755, 1.414, 7.709], [7.537, 8.722, 15.707], [9.072, 4.226, 12.924], [7.589, 3.989, 10.229], [4.735, 9.315, 13.679], [5.191, 5.26, 11.591], [2.096, 7.242, 5.312], [6.136, 8.044, 7.833], [7.091, 1.838, 5.579], [1.729, 3.418, 10.737], [9.135, 4.276, 6.928], [0.604, 6.722, 5.799], [6.324, 7.329, 6.37], [3.176, 3.6, 8.564], [5.22, 4.671, 13.085], [7.75, 7.869, 12.926], [7.693, 2.394, 9.912], [7.843, 4.937, 8.946], [9.776, 2.42, 5.434], [7.456, 8.043, 10.169], [1.757, 8.28, 9.331], [1.421, 3.504, 6.599], [3.222, 7.095, 7.635], [0.14, 3.96, 12.846], [3.409, 7.758, 6.157], [8.639, 8.682, 7.764], [4.739, 3.424, 17.047], [4.869, 7.239, 5.648], [3.306, 9.204, 11.36], [10.0, 7.893, 5.534], [8.78, 8.806, 6.116], [1.555, 0.18, 10.129], [7.026, 10.352, 8.971], [5.656, 6.844, 11.624], [1.223, 2.947, 12.194], [6.094, 4.286, 10.688], [9.416, 0.462, 10.002], [5.224, 0.85, 6.988], [3.758, 9.966, 8.673], [0.353, 1.611, 11.929], [8.567, 4.528, 11.418], [0.204, 5.249, 5.179], [0.657, 6.54, 7.417], [2.669, 9.524, 9.873], [5.748, 2.313, 6.467], [8.938, 5.339, 14.105], [2.512, 0.124, 13.558], [6.299, 2.463, 20.076], [7.888, 2.415, 23.816], [5.684, 9.405, 20.198], [7.4, 5.812, 18.158], [4.806, 4.151, 19.752], [4.982, 7.554, 19.712], [0.931, 5.87, 20.118], [4.741, 9.602, 16.701], [2.638, 5.92, 23.809], [10.153, 7.73, 19.708], [10.329, 2.418, 23.759], [3.285, 0.43, 18.73], [7.89, 5.914, 23.811], [2.631, 9.419, 23.813], [10.283, 7.671, 21.802], [9.034, 7.667, 23.388], [3.259, 8.132, 18.97], [6.447, 9.415, 22.288], [8.855, 0.996, 16.791], [9.035, 0.664, 23.391], [8.88, 5.996, 19.54], [7.56, 4.162, 21.999], [5.777, 4.49, 17.821], [6.746, 0.21, 18.275], [3.781, 0.666, 23.389], [5.033, 0.665, 21.804], [7.562, 0.663, 22.002], [2.282, 2.219, 18.612], [5.034, 7.664, 21.802], [3.781, 7.668, 23.386], [3.784, 4.167, 23.39], [10.057, 0.411, 19.714], [6.359, 7.585, 18.132], [8.576, 4.014, 17.916], [1.198, 5.92, 22.282], [9.109, 9.438, 13.501], [3.674, 5.779, 19.541], [6.448, 5.914, 22.287], [7.561, 7.666, 22.0], [5.033, 4.165, 21.806], [10.285, 0.666, 21.803], [0.738, 0.894, 18.117], [10.33, 5.919, 23.756], [2.077, 6.145, 18.171], [4.561, 3.344, 15.433], [3.689, 2.504, 20.034], [2.311, 7.67, 21.994], [2.313, 0.669, 21.997], [9.924, 7.948, 14.559], [6.447, 2.412, 22.289], [7.561, 2.041, 17.928], [1.195, 9.42, 22.283], [0.972, 2.542, 20.135], [5.121, 0.794, 19.58], [10.325, 9.42, 23.758], [1.198, 2.418, 22.285], [2.636, 2.419, 23.814], [8.973, 9.32, 19.38], [0.893, 9.406, 20.236], [6.224, 5.802, 20.095], [3.347, 3.866, 17.784], [5.072, 9.415, 23.756], [9.035, 4.164, 23.386], [5.078, 2.415, 23.762], [5.08, 5.919, 23.762], [7.883, 9.415, 23.821], [2.312, 4.168, 21.999], [0.753, 4.258, 18.062], [9.988, 4.116, 19.651], [10.284, 4.164, 21.8], [2.994, 9.331, 17.405], [6.561, 5.664, 15.482], [5.181, 1.38, 13.509], [1.335, 7.636, 15.265], [3.759, 5.085, 10.881], [1.336, 9.532, 16.113], [8.015, 6.948, 14.959], [0.668, 7.513, 18.068], [2.456, 2.935, 13.214], [8.964, 2.162, 19.508], [10.125, 2.837, 15.521], [8.444, 1.723, 14.92], [10.02, 4.614, 16.363], [2.364, 1.617, 16.156], [5.259, 2.072, 17.734], [2.857, 7.365, 16.621], [6.486, 9.22, 17.121], [7.402, 0.19, 13.849], [7.147, 2.695, 15.884], [1.097, 5.749, 15.956], [8.017, 3.052, 13.486], [3.385, 1.716, 14.39], [0.402, 0.898, 16.133], [6.334, 3.945, 14.496]]}, "structure_after_r2SCAN": {"cell_angstrom": [10.5, 10.5, 29.0], "elements": "Si Si O O O O Si Si O Si Si Si O O Si O O O O O Si Si Si O Si Si O O Si Si O Si O O O O O Si Si O O O O O O O O O O O Si O Si O O O Si O O O Si O O O O O O O O Si Si O O O O O Hf Hf Hf O O O Hf O O O O O Hf O Hf O Hf O O O O Hf O O Hf O Hf Hf Hf O O Hf Hf O Hf O O O O O Hf O O O O O Hf Hf Hf O Hf O Hf O O O O O O Hf O O O O O Hf O Hf O O Sn O O Sn O O O O Ga Sn O O O Ga O O O O Sn Sn Sn", "tags": "11101110100010000010101010011111000100001110011001001010010111100110010111211111121212222121212112221222111211222212111221212112221111222222112111111111111111111111111", "positions_angstrom": [[0.158, 0.161, 10.93], [8.189, 1.0, 9.145], [1.814, 5.687, 9.471], [2.651, 1.291, 7.175], [10.219, 9.34, 11.768], [8.861, 5.927, 16.542], [3.132, 8.986, 12.888], [8.625, 1.405, 6.065], [9.791, 0.105, 14.18], [2.862, 2.906, 7.105], [1.826, 6.92, 8.458], [10.411, 3.842, 6.016], [2.311, 7.683, 13.37], [6.499, 3.457, 7.339], [7.624, 4.631, 7.383], [4.256, 3.054, 6.184], [7.015, 5.874, 6.559], [8.949, 10.359, 5.643], [6.146, 9.391, 11.653], [7.37, 8.236, 5.517], [5.782, 10.142, 13.076], [3.783, 0.12, 7.212], [2.564, 4.333, 9.884], [3.461, 9.398, 6.181], [6.622, 7.832, 11.472], [7.291, 8.768, 8.723], [8.755, 1.414, 7.709], [7.489, 8.412, 15.476], [8.965, 3.941, 12.782], [7.49, 3.935, 10.157], [4.64, 9.07, 13.598], [5.114, 5.091, 11.462], [2.096, 7.242, 5.312], [6.136, 8.044, 7.833], [7.091, 1.838, 5.579], [1.529, 3.299, 10.554], [9.135, 4.276, 6.928], [0.604, 6.722, 5.799], [6.324, 7.329, 6.37], [3.176, 3.6, 8.564], [5.423, 4.658, 12.974], [7.595, 7.517, 12.775], [7.715, 2.351, 9.903], [7.843, 4.937, 8.946], [9.776, 2.42, 5.434], [7.49, 7.939, 10.099], [1.686, 8.306, 9.251], [1.421, 3.504, 6.599], [3.222, 7.095, 7.635], [0.044, 3.834, 12.654], [3.409, 7.758, 6.157], [8.639, 8.682, 7.764], [4.629, 2.889, 16.709], [4.869, 7.239, 5.648], [3.318, 9.016, 11.24], [10.0, 7.893, 5.534], [8.78, 8.806, 6.116], [1.578, 0.14, 10.153], [7.026, 10.352, 8.971], [5.505, 6.676, 11.322], [1.117, 2.797, 12.032], [5.936, 4.13, 10.468], [9.424, 0.369, 9.929], [5.224, 0.85, 6.988], [3.758, 9.966, 8.673], [0.248, 1.443, 11.906], [8.353, 4.503, 11.411], [0.204, 5.249, 5.179], [0.657, 6.54, 7.417], [2.66, 9.481, 9.821], [5.748, 2.313, 6.467], [8.793, 4.912, 14.088], [2.395, -0.142, 13.361], [6.175, 1.964, 19.642], [7.757, 1.902, 23.41], [5.581, 8.898, 19.798], [7.296, 5.289, 17.792], [4.695, 3.637, 19.384], [4.898, 7.051, 19.318], [0.861, 5.38, 19.716], [4.698, 9.085, 16.771], [2.507, 5.407, 23.404], [10.034, 7.205, 19.282], [10.198, 1.905, 23.353], [3.076, -0.077, 18.475], [7.759, 5.401, 23.405], [2.5, 8.906, 23.407], [10.152, 7.158, 21.396], [8.903, 7.154, 22.983], [3.101, 7.597, 18.732], [6.316, 8.902, 21.882], [8.761, 0.62, 16.503], [8.904, 0.151, 22.985], [8.793, 5.461, 19.206], [7.43, 3.649, 21.593], [5.786, 3.796, 17.51], [6.743, -0.186, 18.032], [3.65, 0.153, 22.983], [4.902, 0.152, 21.398], [7.432, 0.15, 21.597], [2.177, 1.744, 18.244], [4.903, 7.151, 21.396], [3.65, 7.155, 22.98], [3.653, 3.654, 22.984], [9.869, -0.119, 19.308], [6.349, 7.087, 17.807], [8.54, 3.551, 17.5], [1.067, 5.407, 21.877], [9.01, 9.052, 13.256], [3.622, 5.289, 19.141], [6.317, 5.401, 21.882], [7.431, 7.154, 21.595], [4.902, 3.653, 21.4], [10.154, 0.153, 21.397], [0.606, 0.435, 17.793], [10.199, 5.406, 23.35], [2.019, 5.634, 17.83], [4.472, 3.018, 15.1], [3.587, 2.001, 19.664], [2.18, 7.158, 21.588], [2.182, 0.157, 21.591], [9.847, 7.553, 14.282], [6.316, 1.899, 21.883], [7.425, 1.668, 17.64], [1.064, 8.907, 21.878], [0.882, 2.091, 19.751], [4.976, 0.269, 19.17], [10.195, 8.907, 23.352], [1.067, 1.906, 21.88], [2.505, 1.906, 23.408], [8.84, 8.767, 18.904], [0.723, 8.912, 19.822], [6.125, 5.285, 19.7], [3.287, 3.42, 17.463], [4.941, 8.902, 23.35], [8.904, 3.651, 22.98], [4.947, 1.902, 23.356], [4.949, 5.406, 23.356], [7.752, 8.903, 23.415], [2.181, 3.656, 21.593], [0.692, 3.798, 17.667], [9.909, 3.622, 19.264], [10.153, 3.652, 21.394], [2.863, 8.81, 17.204], [6.573, 5.278, 15.499], [5.07, 1.109, 13.243], [1.265, 7.228, 14.999], [3.604, 4.821, 11.014], [1.279, 9.127, 15.827], [7.975, 6.626, 14.853], [0.631, 7.046, 17.679], [2.398, 2.75, 12.986], [8.858, 1.717, 19.171], [10.049, 2.424, 15.165], [8.357, 1.323, 14.658], [9.953, 4.213, 16.005], [2.232, 1.311, 15.88], [5.003, 1.448, 17.278], [2.818, 6.891, 16.298], [6.509, 8.797, 16.97], [7.31, -0.123, 13.658], [7.013, 2.263, 15.587], [1.029, 5.307, 15.537], [7.95, 2.704, 13.228], [3.275, 1.46, 14.124], [0.314, 0.494, 15.826], [6.33, 3.646, 14.332]]}, "run_times": ["melt and quench of 2 cells with the learned potential PET-MAD, 64 runs (167 atoms): 2,105 to 6,058 s each on 4 vCPUs (AMD EPYC, Intel Xeon).", "r²SCAN relaxation, 128 runs (167 atoms): 113 to 1,350 s each on 16 vCPUs (AMD EPYC, Intel Xeon).", "HSE06 single point, 4 runs (167 atoms): 551 to 1,048 s each on 16 vCPUs (Intel Xeon)."]}